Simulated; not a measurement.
{"formula": "CaMoO4", "space_group": "I4_1/a", "property": "a calculation that gave no result", "of": "the paramagnet's gap, local moments and mass enhancement, from its d electrons' repulsion", "method": {"name": "DFT+DMFT, starting from the crystal as relaxed in r²SCAN", "program": "Quantum ESPRESSO 7.5", "settings": {"double_counting": "following", "kelvin": 600, "anion_u": true}, "in_general": "Dynamical mean-field theory solves open d shells' density–density repulsion by quantum Monte Carlo, without magnetic order, spin–orbit coupling or correlations between atoms. It starts from DFT, with a fixed U lowering anions' p levels. U is from linear response (±0.5 eV), and J 70% of the atom's. Gaps are mostly within 1 eV of measurement (Fe₂O₃'s is nearly doubled), γ within about threefold. Some Mott insulators stay metallic. Its bands are r²SCAN's, or PBEsol's if that loop fails, lets a d count run away or loses a high spin. In our tests its gaps on r²SCAN's and PBEsol's bands differed by up to about 0.8 eV, either way. On r²SCAN's its γ was lower in 9 of 10 metals, typically by 15%, and so further below measurement in 8. On r²SCAN's bands over a third of the high-spin oxides of Mn, Fe and Co didn't settle, and so got no values. On PBEsol's, the fluoride MnF₂'s gap is 2 to 4 eV too narrow. Quantum ESPRESSO gives the bands and U. TRIQS gives the orbitals and lattice sums, and w2dynamics the Monte Carlo, which TRIQS repeats. Our own scripts run the loop, fit the self-energy, and derive gaps, masses and γ."}, "notes": ["Its times may leave out other runs that it had begun."], "structure": {"origin_choice": 2, "cell": {"a": 5.226, "c": 11.383}, "sites": [["Ca", "4a", 0, 0.25, 0.125], ["Mo", "4b", 0, 0.25, 0.625], ["O", "16f", 0.1506, 0.0075, 0.7097]], "relaxed_in": "r²SCAN", "starting_structure": "a measured one from the Crystallography Open Database"}, "notes_on_the_results": {"notes": ["In PBEsol without spin, the d shell of Mo has under 0.25 states in the nearest 1.5 eV of the filled bands or of the empty ones. That is this method's cut-off, so it finds no open shell to correlate."]}, "run_times": {"this_calculation": ["Quantum ESPRESSO, PBEsol ground state with its orbital projections (12 atoms): 21 s on 16 vCPUs (Intel Xeon)."]}}